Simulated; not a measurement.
{"material": "amorphous Al₅₅Y₂₄Si₂₁ oxynitride with 44% N", "family": "silicate glasses and oxynitrides", "design": {"base": "Al", "second": "Si", "second_percent": 21, "third": "Y", "third_percent": 24, "fourth": null, "fourth_percent": 0, "nitrogen": 44}, "nominal_atomic_percent": {"Al": 23.75, "N": 25.0, "O": 31.82, "Si": 9.07, "Y": 10.36}, "method": "One cell of this glass, which learned potentials quenched from the melt and DFT then relaxed. One cell's values scatter about the glass's. Springs kept the hot anions from pairing. So fast a quench leaves more disorder than a real glass has, and the composition may really crystallise or unmix. VASP then calculated the cells in r²SCAN+rVV10 at one k-point, without spin. A cell counts as relaxed if no force is over 0.15 eV/Å. A learned potential proposes how the ions follow a strain or a field, and directions in which it slides are pinned. That can leave one cell's modulus a fifth too high. The moduli are Voigt's averages, an upper bound. Neighbours are counted within 1.32 times the cation's usual distance to its three nearest anions, and their means are over the cations. The mean bond length averages each kind of bond's median. The formation energy is from the elements' crystals and molecules, whose runs had their own cutoff and k-meshes, with no correction. The electrons' responses are plain r²SCAN's. The spectrum is of independent electrons on a finer mesh, with the empty bands raised by HSE06's shift. Tauc's line is fitted where α is 30,000 to 200,000 per cm, and no gap is given where it ends well below the cells' lowest transitions. The index is at 633 nm, from ε∞ in a finite field, with that spectrum's dispersion.", "check_against_measurements": {"summary": "Against measurements on dense films and bulk glasses of oxides and oxynitrides, this method's mean error, and its root-mean-square error in a change, were: density 1% low and 5% (45 cases); Young's modulus 18% low and 21% (29 cases); index 1% high and 3% (34 cases); dielectric constant κ 3% low and 37% (76 cases); Tauc gap 13% low and 23% (31 cases, and 1 with no value). Over amorphous materials of all sorts, they were 1% high and 2% for 50 bond lengths, and 1% high and 13% for 53 coordination numbers. No formation energy or thermal conductivity was compared.", "properties": {"density": {"bar": "met", "least_change_taken_as_resolved": "12%"}, "Young's modulus": {"bar": "missed, with an error in a change of 21% (23% among films), against a bar of 11% and 64% for predicting no change", "least_change_taken_as_resolved": "26%"}, "refractive index": {"bar": "missed, with an error in a change of 4.1% among films, against a bar of 3.5% and 19% for predicting no change", "least_change_taken_as_resolved": "7%"}, "dielectric constant κ": {"bar": "missed, with an error in a change of 37% (45% among films), against a bar of 15% and 90% for predicting no change", "least_change_taken_as_resolved": "45%"}, "Tauc gap": {"bar": "missed, with an error in a change of 23%, against a bar of 9% and 39% for predicting no change", "least_change_taken_as_resolved": "26%"}, "mean bond length": {"bar": "missed, with an error in a change of 2.7% among films, against a bar of 2% and 22% for predicting no change", "least_change_taken_as_resolved": "4%"}, "mean coordination number": {"bar": "missed, with an error in a change of 13% (15% among films), against a bar of 10% and 69% for predicting no change", "least_change_taken_as_resolved": "17%"}}}, "atoms_in_the_cell": {"Al": 25, "N": 26, "O": 33, "Si": 9, "Y": 11}, "density_g_per_cm3": 3.69, "youngs_modulus_gpa": 152.359, "mean_coordination": 4.667, "mean_bond_length_angstrom": 1.986, "formation_energy_ev_per_atom": -2.445, "static_dielectric_constant": 12.763, "refractive_index": 1.956, "tauc_gap_ev": 4.398, "bulk_modulus_gpa": 110.384, "shear_modulus_gpa": 59.986, "electronic_dielectric_constant": 3.706, "hse06_gap_between_levels_at_gamma_ev": 3.837, "failures": [], "structure_from_the_learned_potential": {"cubic_cell_side_angstrom": 10.813, "positions_angstrom": {"Al": [[2.001, 2.314, 1.732], [2.453, 2.662, 9.342], [9.853, 1.178, 3.307], [6.797, 0.079, 0.232], [8.454, 2.902, 7.67], [8.123, 8.193, 1.948], [5.654, 0.625, 8.322], [1.585, 7.211, 2.987], [4.949, 2.15, 10.761], [6.213, 4.669, 4.284], [3.504, 6.173, 4.936], [2.12, 2.802, 4.45], [5.961, 6.767, 10.408], [1.39, 10.387, 9.544], [6.634, 3.825, 9.511], [4.32, 9.101, 9.619], [1.545, 0.284, 3.652], [7.507, 2.187, 2.269], [3.067, 9.787, 1.424], [10.251, 9.041, 4.403], [9.173, 9.537, 10.517], [0.201, 9.542, 1.57], [7.15, 5.338, 1.469], [7.546, 7.225, 4.669], [6.324, 8.621, 7.704]], "N": [[0.795, 2.025, 3.452], [6.11, 1.436, 1.216], [10.758, 10.319, 3.167], [0.563, 3.437, 1.009], [0.002, 6.045, 10.323], [9.135, 3.085, 4.541], [5.978, 4.927, 0.005], [7.754, 5.462, 5.132], [8.695, 8.312, 3.759], [2.24, 10.702, 5.43], [8.034, 0.864, 3.888], [9.96, 9.835, 6.106], [2.136, 6.294, 6.255], [9.457, 4.303, 7.116], [5.661, 2.272, 9.102], [6.96, 10.407, 7.514], [2.685, 0.54, 2.224], [0.936, 7.966, 4.523], [9.829, 8.288, 0.919], [6.341, 2.873, 3.891], [1.104, 9.105, 8.202], [3.238, 2.593, 0.215], [9.214, 9.207, 8.681], [10.706, 5.274, 4.875], [4.992, 10.493, 4.719], [2.803, 9.667, 10.409]], "O": [[2.962, 6.14, 3.222], [4.756, 4.993, 5.317], [0.47, 6.216, 2.098], [1.336, 2.777, 6.033], [3.967, 7.922, 4.885], [7.769, 9.673, 0.967], [5.861, 5.409, 2.743], [6.575, 4.589, 7.911], [6.27, 8.263, 3.916], [4.328, 7.479, 10.336], [6.734, 7.431, 8.953], [7.991, 3.788, 1.77], [1.731, 8.519, 1.697], [4.32, 0.836, 7.185], [9.327, 1.248, 7.856], [7.191, 7.878, 6.348], [9.197, 1.618, 1.687], [6.899, 7.199, 1.048], [8.891, 5.974, 1.702], [4.525, 8.817, 7.857], [3.111, 3.581, 8.002], [2.44, 5.393, 0.073], [5.532, 10.379, 9.872], [10.355, 7.213, 6.857], [1.477, 1.186, 8.835], [0.916, 3.688, 9.339], [0.011, 10.536, 0.002], [7.243, 2.315, 6.425], [8.321, 3.216, 9.446], [8.215, 0.35, 9.913], [3.08, 3.287, 2.929], [3.727, 2.086, 5.076], [4.361, 9.135, 2.393]], "Si": [[0.953, 4.658, 10.699], [4.819, 8.95, 3.929], [0.576, 6.66, 5.526], [10.363, 8.823, 7.453], [10.169, 6.636, 0.947], [8.443, 10.69, 8.278], [3.811, 0.523, 5.663], [9.268, 4.531, 5.425], [7.66, 2.283, 4.798]], "Y": [[3.986, 4.863, 1.591], [0.554, 0.855, 6.724], [8.055, 6.116, 7.544], [2.611, 8.629, 6.489], [4.741, 1.397, 3.081], [7.456, 9.997, 5.139], [1.062, 4.474, 7.228], [9.9, 2.132, 10.531], [4.933, 3.329, 6.952], [10.094, 4.199, 2.724], [1.969, 7.445, 10.251]]}}, "structure_relaxed_by_dft": {"cubic_cell_side_angstrom": 10.797, "positions_angstrom": {"Al": [[1.992, 2.311, 1.734], [2.441, 2.655, 9.316], [9.84, 1.195, 3.3], [6.799, 0.098, 0.241], [8.414, 2.903, 7.69], [8.101, 8.212, 1.959], [5.642, 0.615, 8.304], [1.587, 7.196, 2.952], [4.904, 2.089, 10.728], [6.199, 4.661, 4.287], [3.499, 6.158, 4.933], [2.116, 2.832, 4.439], [5.962, 6.768, 10.412], [1.395, 10.373, 9.512], [6.611, 3.814, 9.516], [4.333, 9.095, 9.621], [1.545, 0.291, 3.641], [7.497, 2.157, 2.285], [3.058, 9.765, 1.416], [10.248, 9.035, 4.394], [9.148, 9.537, 10.501], [0.196, 9.538, 1.56], [7.136, 5.328, 1.477], [7.54, 7.205, 4.663], [6.322, 8.595, 7.694]], "N": [[0.798, 2.033, 3.445], [6.087, 1.457, 1.213], [10.734, 10.318, 3.16], [0.572, 3.442, 1.017], [0.022, 6.043, 10.268], [9.15, 3.021, 4.573], [5.978, 4.936, 0.011], [7.766, 5.434, 5.105], [8.704, 8.282, 3.76], [2.214, 10.686, 5.426], [8.002, 0.862, 3.847], [9.947, 9.834, 6.09], [2.133, 6.291, 6.251], [9.447, 4.282, 7.116], [5.647, 2.262, 9.088], [6.951, 10.379, 7.497], [2.687, 0.539, 2.215], [0.943, 7.952, 4.497], [9.802, 8.285, 0.913], [6.315, 2.862, 3.947], [1.108, 9.058, 8.203], [3.213, 2.583, 0.209], [9.211, 9.193, 8.666], [10.697, 5.256, 4.872], [4.958, 10.466, 4.7], [2.813, 9.678, 10.382]], "O": [[2.949, 6.121, 3.224], [4.753, 4.99, 5.33], [0.447, 6.21, 2.083], [1.344, 2.82, 6.021], [3.988, 7.889, 4.901], [7.768, 9.693, 0.997], [5.845, 5.413, 2.756], [6.6, 4.545, 7.896], [6.278, 8.263, 3.896], [4.33, 7.476, 10.345], [6.742, 7.412, 8.948], [7.942, 3.788, 1.877], [1.712, 8.504, 1.666], [4.31, 0.827, 7.171], [9.316, 1.256, 7.872], [7.174, 7.848, 6.336], [9.196, 1.635, 1.673], [6.887, 7.206, 1.072], [8.879, 5.917, 1.593], [4.532, 8.808, 7.863], [3.104, 3.607, 8.002], [2.447, 5.391, 0.041], [5.536, 10.372, 9.869], [10.332, 7.208, 6.82], [1.462, 1.187, 8.801], [0.893, 3.661, 9.333], [0.019, 10.522, 10.788], [7.242, 2.277, 6.441], [8.301, 3.208, 9.472], [8.205, 0.34, 9.896], [3.09, 3.289, 2.918], [3.704, 2.084, 5.069], [4.307, 9.042, 2.391]], "Si": [[0.958, 4.651, 10.681], [4.809, 8.919, 3.918], [0.583, 6.651, 5.505], [10.353, 8.815, 7.436], [10.154, 6.636, 0.903], [8.434, 10.667, 8.256], [3.786, 0.522, 5.649], [9.268, 4.499, 5.426], [7.644, 2.257, 4.813]], "Y": [[3.981, 4.878, 1.57], [0.52, 0.914, 6.683], [8.063, 6.1, 7.545], [2.62, 8.626, 6.483], [4.722, 1.436, 3.086], [7.453, 9.979, 5.117], [1.052, 4.497, 7.246], [9.917, 2.113, 10.486], [4.919, 3.315, 6.939], [10.06, 4.204, 2.709], [1.975, 7.441, 10.171]]}}, "run_times": ["melt and quench on the learned potential PET-MAD-S 1.6 (with VASP's single points, to correct its pressure), 6 runs (100 to 104 atoms): 9,518 to 10,753 s each on 4 vCPUs (AMD EPYC).", "r²SCAN+rVV10 relaxation in VASP, 6 runs (100 to 104 atoms): 217 to 925 s each on 16 vCPUs (AMD EPYC, Intel Xeon).", "r²SCAN response to a field in VASP, 4 runs (100 to 104 atoms): 934 to 1,849 s each on 16 vCPUs (AMD EPYC, Intel Xeon).", "r²SCAN+rVV10 force constants in VASP, 4 runs (100 to 104 atoms): 620 to 818 s each on 16 vCPUs (AMD EPYC, Intel Xeon).", "r²SCAN+rVV10 elastic constants in VASP, 6 runs (100 to 104 atoms): 624 to 1,445 s each on 16 vCPUs (AMD EPYC, Intel Xeon).", "HSE06 levels in VASP, 4 runs (100 to 104 atoms): 115 to 304 s each on 16 vCPUs (AMD EPYC, Intel Xeon).", "r²SCAN optical spectrum in VASP, 4 runs (100 to 104 atoms): 504 to 794 s each on 16 vCPUs (AMD EPYC, Intel Xeon)."]}